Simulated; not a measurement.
{"formula": "PbAl2(SeO3)4", "space_group": "P1", "property": "relaxed structure and formation energy", "method": {"name": "r²SCAN", "program": "dft", "known_error": "On oxides and halides in our tests, it missed measured formation enthalpies by 0.07 eV per atom and volumes by 1% on average. Its competing phases and elements may have used any of our builds. Put on one zero, their energies agreed within 0.13 meV per atom in nine of ten, but about one magnetic run in fifty ended in another state."}, "notes": ["A learned potential took the relaxation's first steps, and DFT finished it. No distortion of lower symmetry was looked for, except any that an order of spins or orbitals brings, so the crystal may be unstable against one.", "The values with spin–orbit coupling rest on a further run, with no atom moved. All the others leave it out. In our tests on four compounds of Pb, formation energies lay 0.12 eV per atom below measured enthalpies on average without the coupling, and 0.03 below with it.", "The hull is built from a list of measured and predicted phases of these elements, in the same method. Most of those were relaxed by a learned potential and then loosely by DFT, which in a few left the potential's cell as it was.", "Without spin–orbit coupling, which lowers free atoms of Tl, Pb, Bi and Po, the cohesive energy is too high.", "A label such as Al1 counts that element's sites, in the structure's order.", "The formation energy is relative to fcc Pb, fcc Al, trigonal Se and O₂ molecules.", "Our list of phases has no other structure of this formula, so none was compared.", "The gap in r²SCAN is typically 20 to 30% too narrow, by our tests.", "With spin–orbit coupling a gap in r²SCAN is usually too narrow, so it needn't be nearer the real one than the gap without."], "values": {"formation_energy_eV_per_atom": -1.56, "energy_above_hull_meV_per_atom": 0, "cohesive_energy_eV_per_atom": 4.41, "band_gap_eV": 4.33, "gap_is_direct": false, "least_direct_gap_eV": 4.4, "density_g_per_cm3": 5.0, "volume_Å3_per_atom": 13.43, "magnetic_order": "none", "formation_energy_with_spin_orbit_eV_per_atom": -1.54, "band_gap_with_spin_orbit_eV": 3.92, "least_direct_gap_with_spin_orbit_eV": 3.97, "dimensions_of_bonding": 3, "is_polar": true, "nearest_neighbours_Å": {"Se–O": 1.68, "Al–O": 1.87, "Pb–O": 2.53}, "neighbours": {"Pb": "7 O at 2.53 to 2.99 Å [2 more O at 3.27 to 3.36 Å]", "Al1 and Al2": "6 O at 1.87 to 1.97 Å [AlO₆ octahedron, angles 85 to 95°]", "Se1, Se2, Se3 and Se4": "3 O at 1.68 to 1.74 Å [SeO₃ trigonal pyramid]", "O1, O2, O5, O6 and O9": "1 Se at 1.68 to 1.70 Å and 1 Al at 1.87 to 1.90 Å (Se–O–Al 127 to 145°)", "O3, O4, O8, O10, O11 and O12": "1 Se at 1.70 to 1.74 Å, 1 Al at 1.89 to 1.97 Å (Se–O–Al 121 to 129°) and 1 Pb at 2.53 to 2.72 Å", "O7": "1 Se at 1.72 Å, 1 Al at 1.92 Å (Se–O–Al 129°) and 1 Pb at 2.99 Å"}, "shortest_distances_of_other_pairs_Å": {"Pb–Al": 3.71}, "lowest_mixture_of_other_formulas": [{"formula": "Al2(SeO3)3", "space_group": "P6_3/m", "share_of_atoms": 0.737, "formation_energy_eV_per_atom": -1.692, "structure_is_by_analogy": true}, {"formula": "PbSeO3", "space_group": "P2_1/m", "share_of_atoms": 0.263, "formation_energy_eV_per_atom": -1.117, "structure_is_from": "the Materials Project"}], "energy_above_that_mixture_meV_per_atom": -20}, "structure": {"cell": {"a": 5.118, "b": 6.633, "c": 7.56, "alpha": 93.7, "beta": 91.05, "gamma": 94.69}, "sites": [["Pb", "1a", -0.0053, -0.0006, 0.0008], ["Al", "1a", 0.0765, 0.9873, 0.4883], ["Al", "1a", 0.5768, 0.4879, 0.9863], ["Se", "1a", 0.0647, 0.4347, 0.7331], ["Se", "1a", 0.0938, 0.5408, 0.2418], ["Se", "1a", 0.56, 0.7785, 0.6519], ["Se", "1a", 0.5838, 0.1944, 0.3239], ["O", "1a", 0.0666, 0.7081, 0.4154], ["O", "1a", 0.0871, 0.2677, 0.5576], ["O", "1a", 0.2518, 0.343, 0.8977], ["O", "1a", 0.2877, 0.0595, 0.2912], ["O", "1a", 0.3663, 0.9707, 0.6401], ["O", "1a", 0.4072, 0.6001, 0.1827], ["O", "1a", 0.524, 0.7317, 0.871], ["O", "1a", 0.6435, 0.2468, 0.1074], ["O", "1a", 0.7555, 0.3666, 0.798], ["O", "1a", 0.7861, 0.0041, 0.33], ["O", "1a", 0.8593, 0.9142, 0.6775], ["O", "1a", 0.9074, 0.6347, 0.0761]], "relaxed_in": "r²SCAN", "before_relaxation": {"source": "a guess, made by putting other elements into another crystal's structure, and relaxing or resizing it with learned potentials", "space_group": "P1", "cell": {"a": 5.115, "b": 6.7, "c": 7.512, "alpha": 93.36, "beta": 90.69, "gamma": 94.7}, "sites": [["Pb", "1a", 0, 0, 0], ["Al", "1a", 0.0765, 0.9874, 0.4885], ["Al", "1a", 0.5768, 0.4875, 0.9861], ["Se", "1a", 0.0664, 0.4332, 0.7316], ["Se", "1a", 0.0912, 0.5425, 0.243], ["Se", "1a", 0.5589, 0.779, 0.6503], ["Se", "1a", 0.5848, 0.1939, 0.3253], ["O", "1a", 0.0686, 0.712, 0.4151], ["O", "1a", 0.0869, 0.2647, 0.5578], ["O", "1a", 0.2514, 0.343, 0.8991], ["O", "1a", 0.2874, 0.0629, 0.2905], ["O", "1a", 0.3672, 0.9712, 0.6399], ["O", "1a", 0.408, 0.5959, 0.1851], ["O", "1a", 0.5181, 0.7277, 0.8698], ["O", "1a", 0.649, 0.2488, 0.1078], ["O", "1a", 0.7551, 0.3685, 0.796], ["O", "1a", 0.7841, 0.0031, 0.3313], ["O", "1a", 0.8593, 0.912, 0.6789], ["O", "1a", 0.9082, 0.6346, 0.0743]]}}, "notes_on_the_results": {"notes": ["Through its 7 O, Pb shares edges with 2 Al and 2 Se, and corners with 3 Al and 3 Se. Through its 6 O, Al1 shares an edge with 1 Pb, and corners with 1 Pb and 6 Se. Through its 6 O, Al2 shares an edge with 1 Pb, and corners with 2 Pb and 6 Se. Through their 3 O, Se1 and Se2 each share corners with 1 Pb and 3 Al. Through its 3 O, Se3 shares an edge with 1 Pb, and corners with 3 Al. Through its 3 O, Se4 shares an edge with 1 Pb, and corners with 1 Pb and 3 Al.", "The relaxed crystal is itself among the listed phases, one built by analogy with a form of PbFe₂Se₄O₁₂.", "No moments survive from a start with parallel spins.", "The band gap is indirect, from the zone-boundary point k = (0, 0.5, −0.5) to a point near k = (0.22, 0.39, −0.52). At their nearest, the two edges' k-points lie 0.28 Å⁻¹ apart. The least direct gap lies at a point near k = (−0.17, 0.47, 0.44). Here k is in the reciprocal axes of the conventional cell."]}, "run_times": {"relaxation_and_ground_state": ["The learned potential PET-MAD, first guess at the structure, which DFT may not use (19 atoms): 16 s on 4 vCPUs (AMD EPYC).", "r²SCAN single point, 2 runs (19 atoms): 13 s (40 k-points, spin-polarised) and 18 s (160 k-points) on 16 vCPUs.", "r²SCAN single point (19 atoms, 24 k-points): 10 s on 4 vCPUs (AMD EPYC).", "r²SCAN relaxation (19 atoms, 40 k-points, 6 steps): 17 s on 16 vCPUs (AMD EPYC).", "r²SCAN single point with band energies, 3 runs (19 atoms, 40 k-points): from 7 s (bands at 30 k-points) to 21 s (bands at 156 k-points) on 16 vCPUs (AMD EPYC), summing to 43 s.", "r²SCAN+SOC single point with band energies, 2 runs (19 atoms, 24 k-points): 18 s (bands at 15 k-points) and 25 s (with a search for the band edges over many further k-points) on 16 vCPUs.", "Together these used 37 vCPU-minutes."]}}